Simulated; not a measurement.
{"formula": "BaAg2Cl8", "space_group": "I422", "property": "effective masses", "method": {"name": "r²SCAN+rVV10 without spin–orbit coupling or phonons, as the bare bands' conductivity masses, averaged over each edge's carriers at 300 K", "program": "The DFT code and BoltzTraP2 26.3.1"}, "notes": ["A carrier's mass is the harmonic mean over directions.", "The distance to the next band is the least at one k-point, among the states within 0.1 eV of the edge.", "Spin–orbit coupling splits a degenerate valence top, and can make the holes' density-of-states mass lighter.", "Coordinates of k are in the reciprocal axes of the conventional cell."], "caution": "Some of these results are doubtful; see the notes after them.", "structure": {"cell": {"a": 6.978, "c": 12.654}, "sites": [["Ag", "4d", 0, 0.5, 0.25], ["Ba", "2a", 0, 0, 0], ["Cl", "16k", 0.1559, 0.3185, 0.6232]], "relaxed_in": "r²SCAN+rVV10", "starting_structure": "a calculated one, made by putting other elements into a structure from the Materials Project or the Crystallography Open Database and relaxing it with the learned potential PET-OMat"}, "values": {"electron_mass_mₑ": 0.98, "electron_masses_by_direction_mₑ": {"in the ab plane": 1.4, "along c": 0.6}, "electron_density_of_states_mass_mₑ": 1.9, "effective_density_of_conduction_states_at_300_K_per_cm3": 6.8e+19, "conduction_bottom_at": "zone-boundary point k = (0.5, 0.5, 0)", "distance_to_the_next_conduction_band_eV": 0.36, "hole_mass_mₑ": 3.8, "hole_masses_by_direction_mₑ": {"in the ab plane": 4.4, "along c": 3.0}, "hole_density_of_states_mass_mₑ": 7.2, "effective_density_of_valence_states_at_300_K_per_cm3": 4.9e+20, "valence_top_at": "zone-boundary point k = (0, 0, 1)", "distance_to_the_next_valence_band_eV": 0.0}, "ground_state": {"method": "r²SCAN+rVV10", "program": "dft", "energy_above_hull_meV_per_atom": 69, "magnetic_order": "none"}, "notes_on_the_results": {"notes": ["Two bands meet at the valence top, to within 5 meV.", "The gap of these bands, 0.79 eV, is well under HSE06's with spin–orbit coupling, 1.60, so their edges may be other states than the real ones, or have other shapes.", "The remaining notes are on the crystal's structure and ground state.", "At its size, the gap in r²SCAN+rVV10 is typically 20 to 40% too narrow, by our tests, and can be under half the real one."], "on_the_method": {"known_error": "We have no test on bands as narrow as its holes', whose masses depend strongly on the functional, and whose real carriers often hop as small polarons."}}, "run_times": {"this_property": ["r²SCAN+rVV10 single point with band energies, 2 runs (11 atoms, 75 k-points): 10 s (bands at 27 k-points) and 14 s (bands at 1 k-point) on 4 vCPUs.", "r²SCAN+rVV10 single point with band energies, 4 runs (11 atoms, 75 k-points): from 12 s to 63 s (both of those: bands at 320 k-points) on 16 vCPUs, summing to 2.0 min.", "BoltzTraP2, band interpolation and Boltzmann transport (11 atoms, 9 bands, 406 irreducible k-points): 5 s on 4 vCPUs (AMD EPYC).", "Together these used 34 vCPU-minutes."]}}